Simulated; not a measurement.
{"material": "amorphous Si₅₂La₂₅Ba₂₃ oxide", "nominal_atomic_percent": {"Ba": 8.7, "La": 9.45, "O": 62.19, "Si": 19.66}, "how_its_cells_were_made": "The learned potential PET-MAD-S 1.6 cooled 6 melts of about 102 atoms (starting temperature 3700 to 4400 K) at 82 to 96 K/ps, with its pressure corrected to DFT's, to 45% of their starting temperature, and then to 300 K in a few ps. VASP, in r²SCAN+rVV10 without spin, then relaxed each glass's atoms and volume at 0 K. Springs kept the hot anions from pairing. So fast a quench leaves more disorder than a real glass has, and the composition may really crystallise or unmix.", "cell": "Number 1 of 6. One cell's values scatter about the glass's.", "atoms_in_the_cell": {"Ba": 9, "La": 10, "O": 64, "Si": 20}, "structure": {"method": "A learned potential's quench, last relaxed in r²SCAN+rVV10 by our DFT code.", "cubic_cell_side_angstrom": 11.813, "positions_angstrom": {"Ba": [[7.34, 9.01, 4.98], [8.5, 5.04, 5.01], [11.21, 8.49, 4.96], [9.15, 10.91, 1.8], [7.55, 0.93, 5.87], [7.71, 1.25, 10.13], [9.56, 9.69, 9.05], [1.97, 11.42, 6.7], [7.15, 6.41, 10.35]], "La": [[5.18, 3.79, 7.66], [3.47, 0.83, 11.05], [6.3, 9.88, 11.5], [6.83, 3.02, 1.32], [1.59, 4.16, 8.94], [5.25, 6.55, 2.24], [11.77, 2.01, 3.56], [11.46, 1.33, 11.7], [3.29, 7.57, 5.4], [0.18, 6.87, 10.97]], "O": [[1.6, 2.47, 10.84], [7.38, 3.82, 8.82], [10.72, 4.64, 0.52], [10.3, 0.69, 9.66], [11.11, 0.61, 1.95], [5.71, 5.99, 8.28], [8.08, 4.73, 0.27], [9.47, 5.06, 7.71], [0.18, 2.46, 8.42], [8.26, 10.76, 11.14], [6.54, 3.34, 5.57], [3.98, 4.04, 9.78], [5.02, 5.95, 5.79], [6.66, 9.01, 9.19], [6.5, 0.46, 1.34], [3.12, 9.94, 4.88], [2.24, 8.56, 7.2], [7.5, 6.74, 3.26], [5.38, 5.07, 0.21], [0.51, 5.69, 2.35], [2.9, 9.47, 2.32], [3.41, 3.37, 0.56], [2.74, 3.88, 6.81], [11.04, 0.3, 7.24], [5.37, 8.26, 6.92], [5.99, 1.43, 7.89], [1.29, 11.48, 11.34], [9.13, 2.41, 0.38], [5.98, 1.76, 3.54], [10.3, 4.09, 3.17], [4.99, 8.64, 3.67], [9.2, 8.73, 3.13], [9.96, 1.18, 4.98], [1.5, 4.97, 11.4], [1.94, 8.9, 11.8], [9.71, 3.83, 10.07], [4.04, 3.09, 4.74], [5.51, 11.68, 10.0], [11.71, 5.72, 8.85], [9.86, 6.52, 2.02], [1.75, 1.84, 5.26], [9.38, 2.37, 7.88], [7.22, 11.28, 3.7], [11.73, 10.98, 5.01], [5.24, 10.71, 7.57], [7.71, 8.01, 0.97], [3.12, 6.1, 3.12], [10.43, 7.52, 7.16], [4.63, 11.31, 3.1], [11.41, 9.32, 10.9], [4.04, 8.87, 9.14], [9.25, 10.62, 6.09], [3.98, 10.62, 0.2], [7.5, 6.84, 6.42], [3.51, 0.77, 8.63], [1.64, 4.17, 4.27], [4.52, 8.15, 0.63], [1.65, 9.88, 9.34], [1.19, 6.72, 4.71], [5.94, 4.27, 3.13], [5.52, 2.55, 11.28], [9.69, 7.02, 9.67], [1.96, 7.21, 9.55], [0.93, 2.92, 1.47]], "Si": [[5.98, 6.69, 6.87], [10.34, 6.4, 8.29], [8.95, 3.81, 8.6], [1.63, 5.67, 3.57], [3.34, 9.25, 0.77], [5.56, 3.21, 4.28], [2.45, 8.52, 8.79], [4.56, 3.89, 11.28], [10.47, 11.65, 5.74], [8.54, 7.51, 2.27], [1.8, 3.55, 0.27], [3.93, 9.88, 3.51], [2.51, 3.24, 5.34], [1.06, 9.97, 10.87], [9.39, 3.93, 11.68], [10.76, 1.48, 8.33], [10.78, 5.17, 2.1], [5.04, 0.27, 8.49], [5.36, 9.21, 8.27], [6.07, 0.22, 2.88]]}}, "density": {"method": "The volume that VASP's r²SCAN+rVV10 gave after the learned potential's quench.", "known_error": "It was 4% from the measured density (root mean square) in 45 oxide glasses and dense films.", "g_per_cm3": 4.24}, "thermal_conductivity": {"method": "Calculated by the harmonic theory of Allen and Feldman, in r²SCAN+rVV10 without spin, by our plane-wave PAW DFT code. That relaxed the cell's atoms again at its volume, to 0.003 eV/Å, and found its force constants by perturbation theory, at 500 eV and Γ. They were interpolated to 4×4×4 wavevectors, with the long-ranged forces of the Born charges. A mode's diffusivity sums its couplings to the others by the heat flux, and we gave that sum's delta function a Gaussian's standard deviation of 1.1 meV, which is four spacings of the lower half of the modes. The modes have Bose–Einstein statistics, and the structure is frozen at every temperature. Anharmonicity, the long free paths of sound waves, any electrons' heat and a film's interfaces are left out.", "known_error": "It usually reads low, and it failed its check on films. For about 55 bulk oxide glasses at room temperature, it gave a median 0.8 of the measured value, and 0.65 to 1.1 for eight in ten. About a quarter of those were measured as diffusivities, which we multiplied by our own heat capacities. For 19 oxide and nitride films the median was 0.8 too, but that range was 0.5 to 1.6, and it predicted the changes between one laboratory's films no better than assuming none. In–Zn and In–Ga–Zn oxides read 0.45 to 0.75, and no oxide of Hf or Zr could be checked. Other temperatures are nearly unchecked, and the cold values can be much lower still, as Si₃N₄'s was at 100 K.", "at_300_k_w_per_m_k": 0.509, "along_x_y_and_z_at_300_k_w_per_m_k": [0.519, 0.524, 0.485], "by_temperature_w_per_m_k": {"100 K": 0.316, "150 K": 0.392, "200 K": 0.444, "250 K": 0.481, "300 K": 0.509, "400 K": 0.548, "500 K": 0.572, "600 K": 0.588}}, "dielectric_response": {"method": "Perturbation theory in r²SCAN+rVV10 by our DFT code, on a shifted 2×2×2 mesh, with the ions' part from the harmonic modes at Γ. One soft mode can dominate that part in a cell.", "known_error": "These weren't themselves checked against measurements. In 356 oxide cells both constants were a median 2% above those of a method in VASP, whose static constant erred by about 25% against measured oxides. That one was 1.6 to 1.8 times too high for five of nine films with much La or Zr, and only 0.4 to 0.6 of the four highest measured constants, those of Nb₂O₅, SrTa₂O₆, LaLuO₃ and a bismuth borate.", "electronic_dielectric_constant": 2.93, "static_dielectric_constant": 10.6, "mean_born_charges_e": {"Ba": 2.64, "La": 3.89, "O": -1.95, "Si": 3.11}}, "run_times": ["r²SCAN+rVV10 relaxation, perturbation theory with a field and Allen–Feldman sums in our DFT code (103 atoms): 757 s on 16 vCPUs (AMD EPYC)."]}